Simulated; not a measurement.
{"formula": "La2Pd2O5", "space_group": "P4_2/m", "property": "relaxed structure and formation energy", "method": {"name": "r²SCAN", "program": "dft", "known_error": "On oxides and halides in our tests, it missed measured formation enthalpies by 0.07 eV per atom and volumes by 1% on average. Its competing phases and elements may have used one too. Put on one zero, their energies agreed within 0.13 meV per atom in nine of ten, but about one magnetic run in fifty ended in another state."}, "notes": ["A learned potential took the relaxation's first steps, and DFT finished it. No distortion of lower symmetry was looked for, except any that an order of spins or orbitals brings, so the crystal may be unstable against one.", "The hull is built from a list of measured and predicted phases of these elements, in the same method. Most of those were relaxed by a learned potential and then loosely by DFT, which in a few left the potential's cell as it was.", "In our tests the cohesive energies of 22 transition metals missed by 0.4 eV per atom on average, and a compound carries its elements' errors in proportion.", "A label such as O1 counts that element's sites, in the structure's order.", "The formation energy is relative to double hcp La, fcc Pd (ferromagnetic in r²SCAN, unlike the real metal; the moments lower that metal by about 10 meV per Pd atom) and O₂ molecules.", "Our list of phases has no other structure of this formula, so none was compared.", "In our tests on compounds of Rh, Ir, Pd, Pt or Au with oxygen or a halogen, the gap in r²SCAN was typically 30 to 50% narrower than HSE06's, which may itself be too wide."], "values": {"formation_energy_eV_per_atom": -2.401, "energy_above_hull_meV_per_atom": 0, "cohesive_energy_eV_per_atom": 5.76, "band_gap_eV": 1.47, "gap_is_direct": false, "least_direct_gap_eV": 1.6, "density_g_per_cm3": 7.48, "volume_Å3_per_atom": 14.07, "magnetic_order": "none", "dimensions_of_bonding": 3, "is_polar": false, "nearest_neighbours_Å": {"Pd–O": 2.03, "La–O": 2.37}, "neighbours": {"La": "8 O at 2.37 to 2.68 Å [LaO₈ cube]", "Pd": "4 O (2 at 2.03 and 2 at 2.06 Å) and 1 Pd at 2.85 Å [PdO₄ square, angles 84 to 93°]", "O1": "4 La at 2.37 Å", "O2": "2 Pd at 2.03 and 2.06 Å (115° apart) and 3 La (1 at 2.50, 1 at 2.66 and 1 at 2.68 Å)"}, "shortest_distances_of_other_pairs_Å": {"La–Pd": 3.27, "La–La": 3.49}, "lowest_mixture_of_other_formulas": [{"formula": "La2PdO4", "space_group": "Cmce", "share_of_atoms": 0.583, "formation_energy_eV_per_atom": -2.836, "structure_is_from": "Alexandria"}, {"formula": "LaPd2O4", "space_group": "I4_1/a", "share_of_atoms": 0.389, "formation_energy_eV_per_atom": -1.766, "structure_is_from": "the Materials Project"}, {"formula": "Pd", "share_of_atoms": 0.028}], "energy_above_that_mixture_meV_per_atom": -60}, "measured": ["Measured at an unlisted temperature: a = 6.703 Å and c = 5.630 Å (Attfield and Férey, Journal of Solid State Chemistry, 1989; COD 1000482). The relaxed volume is 0.1% larger. In the measured cell, the relaxed fractional coordinates put every atom within 0.04 Å of its measured place.", "Measured: density 7.555 g/cm³ (powder, X-ray).", "Measured: volume 14.05 Å³/atom (diffraction)."], "structure": {"cell": {"a": 6.711, "c": 5.625}, "sites": [["La", "4j", 0.1078, 0.2632, 0], ["Pd", "4j", 0.4052, 0.6898, 0], ["O", "2e", 0, 0, 0.25], ["O", "8k", 0.2018, 0.5944, 0.2423]], "relaxed_in": "r²SCAN", "before_relaxation": {"source": "a measured one from the Crystallography Open Database", "space_group": "P4_2/m", "cell": {"a": 6.703, "c": 5.63}, "sites": [["La", "4j", 0.108, 0.2648, 0], ["Pd", "4j", 0.4049, 0.6901, 0], ["O", "2e", 0, 0, 0.25], ["O", "8k", 0.198, 0.598, 0.245]]}}, "notes_on_the_results": {"notes": ["Through its 8 O, La shares a face with 1 La, edges with 5 La and 5 Pd, and corners with 4 La and 2 Pd. Through its 4 O, Pd shares edges with 5 La, and corners with 2 La and 4 Pd (Pd–O–Pd 115°).", "The La₂PdO₄ in the mixture lies 18 meV per atom below a measured form, which is in space group I4/mmm (COD 1000483).", "The relaxed crystal is itself among the listed phases, one from the Materials Project, and the Materials Project or the COD lists a sample in its space group.", "No moments survive from a start with parallel spins.", "The band gap is indirect, from a point near k = (0.44, 0.22, 0) to Γ. The least direct gap lies at Γ. Here k is in the reciprocal axes of the conventional cell."]}, "run_times": {"relaxation_and_ground_state": ["r²SCAN single point, 2 runs (18 atoms): 14 s (36 k-points, spin-polarised) and 18 s (144 k-points) on 4 vCPUs (AMD EPYC).", "r²SCAN relaxation (18 atoms, 36 k-points, 5 steps): 15 s on 4 vCPUs (AMD EPYC).", "r²SCAN single point with band energies (18 atoms, 36 k-points, bands at 48 k-points): 10 s on 16 vCPUs (AMD EPYC).", "r²SCAN single point with band energies (18 atoms, 36 k-points, bands at 18 k-points): 14 s on 4 vCPUs (AMD EPYC).", "Together these used 6.7 vCPU-minutes."]}}